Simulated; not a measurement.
{"formula": "BaIrO3", "space_group": "Pm-3m", "property": "relaxed structure and ground state", "method": {"name": "BEEF-vdW", "program": "VASP 6.6.1", "in_general": "The crystal is relaxed with density functional theory in VASP, a plane-wave PAW code, using BEEF-vdW, a nonlocal van der Waals functional that was trained on molecules, solids and surfaces, with spin. DFT starts from a learned potential's guess (PET-MAD or PET-OMat) where that lies near the starting structure, and from the starting structure too where the guess goes far. A few collinear magnetic orders are tried wherever a moment survives, and the relaxation keeps the starting symmetry unless such an order lowers it. All this is at 0 K, for perfectly ordered crystals, without zero-point energy, spin–orbit coupling or a Hubbard U. VASP gives the energies, forces and stresses, and our own optimiser moves the atoms and the cell, with the stress corrected for the finite cutoff."}, "structure": {"cell": {"a": 4.08}, "sites": [["Ba", "1a", 0, 0, 0], ["Ir", "1b", 0.5, 0.5, 0.5], ["O", "3c", 0, 0.5, 0.5]], "relaxed_in": "BEEF-vdW", "starting_structure": "a calculated one from the Materials Project", "before_relaxation": {"space_group": "Pm-3m", "cell": {"a": 4.077}, "sites": [["Ba", "1a", 0, 0, 0], ["Ir", "1b", 0.5, 0.5, 0.5], ["O", "3c", 0, 0.5, 0.5]]}}, "values": {"volume_Å3_per_atom": 13.59, "density_g_per_cm3": 9.23, "formation_energy_eV_per_atom": -1.514, "band_gap_eV": 0.0, "magnetic_order": "none"}, "notes_on_the_results": {"notes": ["Relaxed BaIrO₃: space group Pm-3m, 5 atoms in the primitive cell, 13.59 Å³ per atom, 9.23 g/cm³", "Neighbours: Ba has 12 O at 2.89 Å [BaO₁₂ cuboctahedron]. Ir has 6 O at 2.04 Å [IrO₆ octahedron]. O has 2 Ir at 2.04 Å (180° apart) and 4 Ba at 2.89 Å. The shortest Ba–Ir distance is 3.53 Å.", "Formation energy: −1.514 eV per atom, from bcc Ba (space group Im-3m), fcc Ir (space group Fm-3m) and O₂ molecules.", "Magnetism: no moments.", "This is the lowest state found from five collinear starts. On the structure relaxed from parallel spins, rougher runs with fewer k-points give the states these energies in meV per Ir, by the share of Ir–Ir pairs that are opposed: parallel (0.5 μB on Ir), −16.3; 1/3 at 4.08 Å (0.4 μB on Ir), −8.2; no moments, 0. With each relaxed and with the full k-points, none of them keeps its moments.", "Band gap (BEEF-vdW): none, so it is a metal. The density of states at the Fermi level, averaged over about 0.1 eV, is 0.90 per eV per atom."]}, "run_times": {"this_calculation": ["The learned potential PET-MAD, first guess at the structure, which DFT may not use (5 atoms): 11 s on 4 vCPUs (AMD EPYC).", "VASP, BEEF-vdW single point, 11 runs: from 31 s (5 atoms, 256 k-points, spin-polarised, light settings) to 7.2 min (10 atoms, 384 k-points, spin-polarised) on 16 vCPUs, summing to 21 min.", "The learned potential PET-OMat, finite-difference Hessian to precondition DFT's relaxation, 6 runs: from 7 s (5 atoms) to 9 s (10 atoms) on 4 vCPUs (AMD EPYC), summing to 49 s.", "VASP, BEEF-vdW relaxation, 10 runs (spin-polarised): from 67 s (5 atoms, 250 k-points, 3 steps) to 11 min (10 atoms, 150 k-points, 4 steps) on 16 vCPUs, summing to 47 min.", "VASP, BEEF-vdW single point with band energies (5 atoms, 686 k-points, bands at 78 k-points): 42 s on 16 vCPUs (Intel Xeon).", "Together these used 18 vCPU-hours."]}}